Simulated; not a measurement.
{"formula": "TiIr", "space_group": "Pm-3m", "property": "electron–phonon coupling and superconductivity", "method": {"name": "An attempt at harmonic phonons and their coupling to the electrons by linear response in r²SCAN, without spin–orbit coupling", "program": "dft", "known_error": "In our tests, several metals that have been made had an imaginary phonon in PBEsol, and of the 48 that didn't, three had one in r²SCAN."}, "notes": ["The run wasn't on the structure given, but on the one to which it relaxes again in r²SCAN without moments.", "The remaining notes are on the crystal's structure and ground state.", "A real form can lie above another if it is made at high pressure or temperature. DFT can also misrank two forms, as r²SCAN puts rutile above anatase, and hcp Co above bcc.", "The magnetic orders were compared without spin–orbit coupling, which is strong on Ir, and can change which is lowest."], "caution": "The crystal's structure or ground state is in some doubt; see the notes after the results.", "values": {"electron_phonon_coupling_lambda": null, "superconducting_temperature_K": null}, "structure": {"cell": {"a": 3.106}, "sites": [["Ti", "1a", 0, 0, 0], ["Ir", "1b", 0.5, 0.5, 0.5]], "relaxed_in": "r²SCAN", "starting_structure": "a calculated one from the Materials Project"}, "ground_state": {"method": "r²SCAN", "program": "dft", "energy_above_hull_meV_per_atom": 112, "magnetic_order": "ferromagnetic"}, "notes_on_the_results": {"notes": ["No value is given. The ground state has moments, which a run in PBEsol didn't keep, and this calculation is of the crystal without them.", "In r²SCAN it has an imaginary harmonic phonon, of 12.0i meV at q = (0.5, 0.5, 0.17) in the reciprocal axes of the cell that is given. The crystal may distort, or be held by its atoms' own motion, or the functional may be wrong. In that phonon, Ir has 100% of the atoms' mean square displacement. Of the mean square motion between Ir and its nearest neighbours (Ti), 33% is along the bonds and the rest across them.", "The remaining notes are on the crystal's structure and ground state.", "The crystal lies 112 meV per atom above another structure of this formula, one from OQMD in space group Cmmm.", "DFT often gives a metal weak moments that the real one lacks, so this one's may not be real."]}, "run_times": {"this_property": ["r²SCAN single point (2 atoms, 500 k-points): 5 s on 4 vCPUs (Intel Xeon).", "r²SCAN relaxation, 2 runs (2 atoms): 11 s (3,456 k-points, 5 steps) and 21 s (6,750 k-points, 2 steps) on 4 vCPUs (Intel Xeon).", "r²SCAN DFPT electron–phonon coupling with its ground state, Boltzmann resistivity and Eliashberg equations, stopped early after an imaginary phonon (2 atoms, 1,458 k-points, 54-point q-mesh): 41 s on 16 vCPUs (Intel Xeon).", "Together these used 13 vCPU-minutes."]}}